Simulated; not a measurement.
{"formula": "C8H14NO7V", "space_group": "P-1", "property": "effective masses", "method": {"name": "r²SCAN+rVV10 without spin–orbit coupling or phonons, as the bare bands' conductivity masses, averaged over each edge's carriers at 300 K", "program": "The DFT code and BoltzTraP2 26.3.1"}, "notes": ["A carrier's mass is the harmonic mean over directions.", "The distance to the next band is the least at one k-point, among the states within 0.1 eV of the edge.", "A density-of-states mass gives the effective density of states at 300 K, and can lie under the conductivity mass where a band isn't parabolic.", "Values are capped at 50 mₑ. A heavier mass is only rough, and the interpolation's noise can make it far too light.", "Coordinates of k are in the reciprocal axes of the conventional cell.", "The remaining notes are on the crystal's structure and ground state.", "In a crystal of molecules, the gap in r²SCAN+rVV10 was typically 35 to 45% narrower than by G₀W₀ in our tests."], "values": {"electron_mass_mₑ": "over 50", "electron_masses_by_direction_mₑ": {"at 4° from a": "over 50", "at 11° from c": "over 50", "at 11° from the normal to the ac plane": "over 50"}, "electron_density_of_states_mass_mₑ": 30, "effective_density_of_conduction_states_at_300_K_per_cm3": 4.1e+21, "conduction_bottom_at": "zone-boundary point k = (0.5, 0.5, 0.5)", "distance_to_the_next_conduction_band_eV": 0.01, "hole_mass_mₑ": 42, "hole_masses_by_direction_mₑ": {"at 12° from [01−1]": 20, "at 22° from [1−1−1]": "over 50", "at 25° from the normal to the bc plane": "over 50"}, "hole_density_of_states_mass_mₑ": 15, "effective_density_of_valence_states_at_300_K_per_cm3": 1.5e+21, "valence_top_at": "zone-boundary point k = (0.5, 0, 0)", "distance_to_the_next_valence_band_eV": 0.23}, "structure": {"cell": {"a": 7.443, "b": 9.104, "c": 9.796, "alpha": 65.41, "beta": 86.38, "gamma": 67.34}, "sites": [["N", "2i", 0.1354, 0.2448, 0.338], ["H", "2i", -0.0106, 0.7768, 0.4584], ["H", "2i", 0.0471, 0.6631, 0.8608], ["H", "2i", 0.0434, 0.4882, 0.1489], ["H", "2i", 0.072, 0.5601, 0.6055], ["H", "2i", 0.0689, 0.0411, 0.3354], ["H", "2i", 0.1566, 0.7142, 0.616], ["H", "2i", 0.1542, 0.8214, 0.0625], ["H", "2i", 0.2044, 0.3054, 0.1146], ["H", "2i", 0.2584, 0.4059, 0.3661], ["H", "2i", 0.2315, -0.0207, 0.4954], ["H", "2i", 0.3481, 0.1844, 0.506], ["H", "2i", 0.3182, 0.0144, 0.3149], ["H", "2i", 0.4243, 0.233, 0.321], ["H", "2i", 0.4654, 0.5572, 0.1387], ["V", "2i", 0.282, 0.175, 0.8441], ["C", "2i", 0.0337, 0.6976, 0.5791], ["C", "2i", 0.0797, 0.3519, 0.1718], ["C", "2i", 0.1928, 0.0555, 0.3736], ["C", "2i", 0.3046, 0.2688, 0.3862], ["C", "2i", 0.2901, 0.8385, 0.0255], ["C", "2i", 0.3105, 0.8501, 0.8653], ["C", "2i", 0.4448, 0.6851, 0.29], ["C", "2i", 0.4644, 0.6795, 0.1345], ["O", "2i", 0.056, 0.2912, 0.7837], ["O", "2i", 0.2927, 0.9923, 0.0238], ["O", "2i", 0.3081, 0.7365, 0.8309], ["O", "2i", 0.3285, 0.644, 0.3731], ["O", "2i", 0.3325, 0.9926, 0.7719], ["O", "2i", 0.3606, 0.3019, 0.9098], ["O", "2i", 0.4375, 0.2487, 0.6864]], "relaxed_in": "r²SCAN+rVV10", "starting_structure": "a measured one from the Crystallography Open Database"}, "ground_state": {"method": "r²SCAN+rVV10", "program": "dft", "energy_above_hull_meV_per_atom": 175, "magnetic_order": "none"}, "notes_on_the_results": {"notes": ["The conduction band comes within 0.02 eV of its bottom at the zone-boundary point k = (0.5, 0, 0) too.", "Electrons, whose edge lies at the zone-boundary point k = (0.5, 0.5, 0.5): 220 mₑ at 4° from a, 890 at 11° from c and 1200 at 11° from the normal to the ac plane, with a harmonic mean of 470. Their band comes within 0.02 eV of that edge at the zone-boundary point k = (0.5, 0, 0), where the gap counts as direct. Their density-of-states mass, with all bands and valleys, is 30.0 mₑ. At the edge's own wavevector, the next band lies 0.02 eV higher. Among the states within 0.1 eV of the edge, that vertical distance falls to about 0.01 eV.", "Holes, whose edge lies at the zone-boundary point k = (0.5, 0, 0): 20.5 mₑ at 12° from [01−1], 66 at 22° from [1−1−1] and 120 at 25° from the normal to the bc plane, with a harmonic mean of 41.7. Their density-of-states mass, with all bands and valleys, is 15.2 mₑ. At the edge's own wavevector, the next band lies 0.32 eV lower. Among the states within 0.1 eV of the edge, that vertical distance falls to about 0.23 eV.", "The remaining notes are on the crystal's structure and ground state.", "Its volume ends 5% smaller than in the measured structure from which it began. The calculation leaves out thermal and zero-point expansion."], "on_the_method": {"known_error": "We have no test on crystals of molecules or on bands as narrow as its electrons' and holes', whose masses depend strongly on the functional, and whose real carriers often hop as small polarons."}}, "run_times": {"this_property": ["r²SCAN+rVV10 single point with band energies, 5 runs (62 atoms, 3×3×3 k-mesh): from 6 s (bands at 1 k-point) to 1.9 min (bands at 320 k-points) on 16 vCPUs, summing to 3.7 min.", "BoltzTraP2, band interpolation and Boltzmann transport (62 atoms, 5 bands, 101 irreducible k-points): 3 s on 4 vCPUs (AMD EPYC).", "Together these used 60 vCPU-minutes."]}}